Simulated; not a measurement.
{"formula": "Rb2H7P3O9", "space_group": "P-1", "property": "relaxed structure and formation energy", "method": {"name": "r²SCAN", "program": "dft", "known_error": "On oxides and halides in our tests, it missed measured formation enthalpies by 0.07 eV per atom and volumes by 1% on average. Its competing phases and elements may have used one too. Put on one zero, their energies agreed within 0.13 meV per atom in nine of ten, but about one magnetic run in fifty ended in another state."}, "notes": ["The hull is built from a list of measured and predicted phases of these elements, in the same method. Most of those were relaxed by a learned potential and then loosely by DFT, which in a few left the potential's cell as it was.", "The formation energy leaves out zero-point energy, which matters with so much hydrogen.", "A label such as Rb1 counts that element's sites, in the structure's order.", "The formation energy is relative to bcc Rb, H₂ molecules, black P (measured enthalpies usually start from red P or else from white P, which lies higher) and O₂ molecules.", "Our list of phases has no other structure of this formula, so none was compared.", "The gap in r²SCAN is typically 20 to 30% too narrow, by our tests."], "values": {"formation_energy_eV_per_atom": -1.634, "energy_above_hull_meV_per_atom": 19, "cohesive_energy_eV_per_atom": 4.19, "band_gap_eV": 7.05, "gap_is_direct": false, "least_direct_gap_eV": 7.06, "density_g_per_cm3": 2.4, "volume_Å3_per_atom": 13.66, "magnetic_order": "none", "dimensions_of_bonding": 3, "is_polar": false, "nearest_neighbours_Å": {"H–O": 1.0, "H–P": 1.4, "P–O": 1.49, "Rb–O": 2.87}, "neighbours": {"Rb1": "7 O at 2.89 to 3.07 Å [2 more O at 3.75 to 3.85 Å]", "Rb2": "7 O at 2.87 to 3.06 Å [1 more O at 3.76 Å]", "H1, H5 and H6": "1 P at 1.40 to 1.41 Å", "H2, H3 and H4": "1 O at 1.00 to 1.03 Å, facing 1 O at 1.50 to 1.61 Å (O–H···O 170 to 178°)", "H7": "1 O at 1.03 Å, facing 1 O at 1.49 Å (O–H···O 175°)", "P1, P2 and P3": "1 H at 1.40 to 1.41 Å and 3 O at 1.49 to 1.59 Å", "O1": "1 H at 1.50 Å (bonded to another atom), 1 P at 1.51 Å and 2 Rb at 2.96 and 3.02 Å", "O2": "1 P at 1.50 Å and 2 Rb at 2.87 and 3.03 Å", "O3, O8 and O9": "1 H at 1.00 to 1.03 Å, 1 P at 1.56 to 1.59 Å and 1 Rb at 2.98 to 3.06 Å", "O4 and O5": "1 P at 1.49 Å and 3 Rb at 2.89 to 3.07 Å", "O6": "1 H at 1.03 Å and 1 P at 1.56 Å", "O7": "1 H at 1.49 Å (bonded to another atom), 1 P at 1.53 Å and 1 Rb at 2.97 Å"}, "lowest_mixture_of_other_formulas": [{"formula": "RbH2PO4", "space_group": "Fdd2", "share_of_atoms": 0.667, "formation_energy_eV_per_atom": -1.96, "structure_is_from": "the Materials Project"}, {"formula": "RbH5P2O8", "space_group": "C2/c", "share_of_atoms": 0.191, "formation_energy_eV_per_atom": -1.796, "structure_is_from": "the Materials Project"}, {"formula": "PH3", "space_group": "Pnma", "share_of_atoms": 0.143, "formation_energy_eV_per_atom": -0.032, "structure_is_from": "our own calculations"}], "energy_above_that_mixture_meV_per_atom": 19}, "structure": {"cell": {"a": 7.783, "b": 8.731, "c": 9.32, "alpha": 79.57, "beta": 67.25, "gamma": 88.53}, "sites": [["Rb", "2i", 0.0921, 0.0772, 0.1504], ["Rb", "2i", 0.1951, 0.5935, 0.0966], ["H", "2i", 0.148, 0.5952, 0.5001], ["H", "2i", 0.2466, 0.9119, 0.4248], ["H", "2i", 0.1978, 0.2552, 0.6353], ["H", "2i", 0.347, 0.2856, 0.2635], ["H", "2i", 0.4264, 0.5065, 0.664], ["H", "2i", 0.4296, 0.9068, 0.622], ["H", "2i", 0.4568, 0.8265, 0.2208], ["P", "2i", 0.0306, 0.7217, 0.512], ["P", "2i", 0.3525, 0.359, 0.7527], ["P", "2i", 0.4448, 0.8955, 0.7684], ["O", "2i", 0.0044, 0.2414, 0.6389], ["O", "2i", 0.1347, 0.3172, 0.3333], ["O", "2i", 0.1472, 0.8595, 0.5268], ["O", "2i", 0.1799, 0.3721, 0.893], ["O", "2i", 0.2577, 0.9048, 0.8961], ["O", "2i", 0.3289, 0.2612, 0.6363], ["O", "2i", 0.4027, 0.9849, 0.2536], ["O", "2i", 0.4831, 0.2738, 0.1993], ["O", "2i", 0.4823, 0.7126, 0.206]], "relaxed_in": "r²SCAN", "before_relaxation": {"source": "a measured one from the Crystallography Open Database", "space_group": "P-1", "cell": {"a": 7.713, "b": 8.679, "c": 9.235, "alpha": 79.36, "beta": 67.6, "gamma": 88.13}, "sites": [["Rb", "2i", 0.096, 0.0779, 0.1476], ["Rb", "2i", 0.1967, 0.5935, 0.0963], ["H", "2i", 0.142, 0.605, 0.511], ["H", "2i", 0.238, 0.904, 0.437], ["H", "2i", 0.241, 0.268, 0.625], ["H", "2i", 0.383, 0.275, 0.237], ["H", "2i", 0.42, 0.494, 0.67], ["H", "2i", 0.428, 0.903, 0.636], ["H", "2i", 0.463, 0.786, 0.205], ["P", "2i", 0.0338, 0.7212, 0.5133], ["P", "2i", 0.3526, 0.3624, 0.7515], ["P", "2i", 0.4432, 0.8942, 0.7675], ["O", "2i", 0.0013, 0.2413, 0.6385], ["O", "2i", 0.1321, 0.3184, 0.3334], ["O", "2i", 0.1482, 0.8587, 0.5298], ["O", "2i", 0.1802, 0.3767, 0.8908], ["O", "2i", 0.256, 0.9035, 0.8949], ["O", "2i", 0.3287, 0.2671, 0.6343], ["O", "2i", 0.4051, 0.986, 0.255], ["O", "2i", 0.4827, 0.2743, 0.1999], ["O", "2i", 0.4854, 0.7119, 0.2046]]}}, "measured": ["Measured at 150 K: a = 7.713 Å, b = 8.679 Å, c = 9.235 Å, α = 79.36°, β = 67.60° and γ = 88.13° (Kosterina et al., Russian Journal of Coordination Chemistry, 2001; COD 1567257). The relaxed volume is 2.2% larger. In the measured cell, the relaxed fractional coordinates put every atom but H within 0.06 Å of its measured place, and every H within 0.40 Å. A measured place of H is often rough, above all where it was found with X-rays, which hardly see H and put it too near the atom that it is bonded to."], "notes_on_the_results": {"notes": ["DFT reaches this structure both by itself and after a learned potential has taken the relaxation's first steps. No distortion of lower symmetry was looked for, except any that an order of spins or orbitals brings, so the crystal may be unstable against one.", "No moments survive from a start with parallel spins.", "The band gap is indirect, from the zone-boundary point k = (0, 0.5, 0) to Γ. The least direct gap lies at Γ. Here k is in the reciprocal axes of the conventional cell."]}, "run_times": {"relaxation_and_ground_state": ["The learned potential PET-MAD, first guess at the structure, which DFT may not use (42 atoms): 23 s on 4 vCPUs (AMD EPYC).", "r²SCAN single point, 3 runs (42 atoms): from 12 s (18 k-points, spin-polarised) to 21 s (80 k-points) on 16 vCPUs (AMD EPYC), summing to 45 s.", "r²SCAN relaxation, 2 runs (42 atoms): 20 s (12 k-points, 12 steps) and 30 s (18 k-points, 10 steps) on 16 vCPUs (AMD EPYC).", "r²SCAN single point with band energies, 2 runs (42 atoms, 18 k-points): 12 s (bands at 14 k-points) and 22 s (bands at 84 k-points) on 16 vCPUs (AMD EPYC).", "Together these used 36 vCPU-minutes."]}}